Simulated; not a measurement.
{"capacitor": "A film of tetragonal (P4mm) KNbO₃ (001), 17 cation planes thick, ending in NbO₂, at the polar bulk's lattice, between SrO-ended SrRuO₃(001) electrodes", "model": "It's a periodic stack at 0 K, which starts as one domain with abrupt, coherent interfaces, though the search may move their outermost anions. One slab of the electrode joins the film's top to the next image's bottom, which shorts the capacitor. The cell's area is 15.8 Å², each plane has 1 of the film's cations, and the electrodes are strained onto it. All but three planes at each face of the film move sideways as one, so in its middle the octahedra can't tilt, nor the film polarise in its plane. Each electrode is centred on the fourfold axis of a simple perovskite's cell, and the stack is held to whatever symmetry it has.", "method": "Plane-wave PAW DFT in VASP 6.6.1 at 520 eV, with 6 irreducible k-points, Gaussian smearing of 0.15 eV and no spin. For each face the learned potential PET-MAD proposed structures, from the registries that keep a simple perovskite's fourfold axis, at one orientation of the electrode. The whole stack's atoms and its third cell vector were then relaxed in r²SCAN+rVV10, with PET-MAD proposing the steps. Every other method is a single point on that structure. A barrier is the distance from the Fermi level to the film's band edge, extrapolated to its outermost cations along the straight line of the electrostatic potential at its middle's atoms, whose slope is the field. In a polar (001) fluorite that line is fitted with a tail from each face, which falls to 31% a plane, so its field is the one that the middle would have without the faces' distortions. r²SCAN+rVV10's edges are those of a crystal that repeats the film's middle, on a Γ-centred mesh and without spin–orbit coupling. Each other method's edges are those, moved by its difference from r²SCAN+rVV10 in the bulk. r²SCAN+rVV10, PBEsol, LDA and RPBE, whose gaps are too small, are each self-consistent in the whole stack, as is TASK, whose gap is wider. The values with HSE06's edges keep r²SCAN+rVV10's potential and Fermi level in the stack. The polarisation is the Berry phase of the crystal that repeats the middle, and the displacement field adds the electrons' response to the film's field, by PBEsol's optical permittivity. A layer's offset is null where it lacks a fifth or more of the bulk's anions. A contact is a pair within 1.2 times the sum of its covalent radii, and isn't a bond where anions lie between two metals.", "known_errors": "These ideal interfaces miss our marks against measured ones, which are rough, oxidised and full of defects. Our 52 barriers with HSE06's edges are a mean of 0.6 eV (28%) off, counting three that we couldn't calculate as wholly wrong, and their changes between electrodes 0.47 eV (94%), with 71% of signs right. In GaN the Fermi level always came out too near the valence band, by up to 1.2 eV. In our own tests, HSE06 in the whole stack differed from its edges alone by a mean of 0.15 eV, and by up to 0.7 (25%). An electrode twice as thick moved two stacks' barriers by up to 0.07 eV (3%), and Quantum ESPRESSO matched VASP's PBEsol barriers to a mean of 0.01 eV (under 1%). The barriers' changes on switching also miss our mark. Eight are a mean of 0.7 eV (130%) from measured ones, which is worse than guessing no change. SrRuO₃'s screening length on BaTiO₃ is 2.1 and 3.4 times two measured ones. An electrode twice as thick moved two stacks' changes by 0.05 eV (14 and 10%). Faces of nearly the same energy can have very different barriers, and the search can miss a lower one. Between HfO₂, Hf₀.₅Zr₀.₅O₂ and ZrO₂ on one electrode, beyond the usual shift between those films, 30% of the barriers differed by over 0.25 eV (14% of their mean), and the worst by 2.5 eV, which can reverse the change on switching. So such a difference may come from the face that was found, and not from the film or electrode.", "numerical_checks": "The relaxation took 10 DFT points, and left a largest force of 0.027 eV/Å. A single point with spin ended with moments of up to 1.39 µB, on Ru, and an energy 0.815 eV a cell lower. A finer k-mesh moves PBEsol's barriers by up to 0.096 eV (6.2% of its gap), and the voltage across the film from -0.530 to -0.529 V (by 0%). Spin moves r²SCAN+rVV10's barriers by up to 0.085 eV (4.3% of its gap), and the voltage across the film from -0.636 to -0.499 V (by 21%).", "doubts": ["Some of these results are doubtful; see the notes after them."], "the_film's_bulk": {"lattice": "stress-free", "atoms_in_its_cell": 5, "that_cell's_r²SCAN+rVV10_edges_A": [3.97, 3.97, 4.063], "angles_deg": [90.0, 90.0, 90.0], "gaps_eV": {"r²SCAN+rVV10": 1.98, "PBEsol": 1.55, "LDA": 1.53, "RPBE": 1.64, "TASK": 2.44, "HSE06": 2.91}, "the_polar_phase's_r²SCAN+rVV10_polarisation_across_the_film_uC_per_cm2": 37.8, "its_PBEsol_optical_permittivity": 5.02}, "the_electrodes": {"crystal": "cubic perovskite SrRuO₃", "face": "SrO-ended SrRuO₃(001)", "r²SCAN+rVV10_bulk_a_b_c_A": [3.919, 3.919, 3.919], "principal_strains_to_fit_the_film_percent": [1.3, 1.3], "atomic_planes": 7, "atoms_in_its_first_plane": {"Sr": 1, "O": 1}}, "on_switching": {"about": "The downward state is the upward one inverted. Each electrode keeps one registry in both polarities, but its bonding can change. The effective screening length is ε₀ times the barrier's change over the displacement field's, and is negative where that bonding outweighs the imperfect screening.", "either_electrode": {"electron_barrier_with_the_polarisation_pointing_away_less_towards_it_eV": {"the_methods_agree_in_sign": "yes", "r²SCAN+rVV10_with_spin": 0.5}}}, "polarised_upwards": {"outcome": "It stays polar, with 70% of the bulk's polarisation across its middle.", "between_the_outermost_cation_planes_A": 32.14, "barriers_at_the_bottom_and_top_eV": {"HSE06's edges on r²SCAN+rVV10's line-up": {"for_electrons": [0.35, -0.28], "for_holes": [2.55, 3.19]}, "r²SCAN+rVV10": {"for_electrons": [0.13, -0.51], "for_holes": [1.85, 2.48]}, "PBEsol": {"for_electrons": [0.03, -0.5], "for_holes": [1.51, 2.04]}, "LDA": {"for_electrons": [0.02, -0.5], "for_holes": [1.5, 2.02]}, "RPBE": {"for_electrons": [0.06, -0.5], "for_holes": [1.58, 2.13]}, "TASK": {"for_electrons": [0.22, -0.53], "for_holes": [2.22, 2.97]}, "PBEsol_on_a_finer_k-mesh": {"for_electrons": [0.13, -0.4], "for_holes": [1.42, 1.95]}, "r²SCAN+rVV10_with_spin": {"for_electrons": [0.04, -0.46], "for_holes": [1.93, 2.43]}}, "r²SCAN+rVV10_in_the_middle": {"upward_polarisation_of_its_structure_at_no_field_uC_per_cm2": 26.4, "upward_displacement_field_uC_per_cm2": 25.5, "strain_across_the_film_percent": -0.9}, "r²SCAN+rVV10_cation_planes_from_the_bottom": {"height_A": [0.0, 2.0, 4.04, 6.0, 8.06, 10.02, 12.09, 14.05, 16.11, 18.07, 20.14, 22.1, 24.15, 26.11, 28.15, 30.11, 32.14], "cations'_offset_above_their_layer's_anions_A": [0.12, 0.09, 0.11, 0.07, 0.11, 0.06, 0.11, 0.07, 0.11, 0.06, 0.11, 0.06, 0.09, 0.05, 0.06, 0.02, -0.01], "that_offset_in_the_bulk_A": [0.16, 0.11, 0.16, 0.11, 0.16, 0.11, 0.16, 0.11, 0.16, 0.11, 0.16, 0.11, 0.16, 0.11, 0.16, 0.11, 0.16], "states_at_the_Fermi_level_per_eV_and_cation": [0.044, 0.00095, 0.0027, 5.4e-05, 0.0026, 0.0001, 0.012, 0.00049, 0.056, 0.0016, 0.17, 0.0037, 0.32, 0.0057, 0.41, 0.0072, 0.52], "cations'_mean_Bader_charge_e": [2.84, 0.83, 2.86, 0.83, 2.86, 0.83, 2.86, 0.83, 2.86, 0.83, 2.86, 0.83, 2.85, 0.83, 2.84, 0.83, 2.8]}, "r²SCAN+rVV10_interfaces": {"bottom": {"outermost_cations_to_the_electrode's_first_plane_A": 2.07, "that_plane's_buckling_A": 0.15, "outermost_non-metals'_heights_beyond_those_cations_A": {"O": [0.12, 0.12]}, "contacts_from_the_film_to_the_electrode": [{"pair": "Nb–O", "per_nm2": 6.3, "shortest_and_mean_A": [2.0, 2.0]}, {"pair": "O–Sr", "per_nm2": 25.4, "shortest_and_mean_A": [2.84, 2.84]}, {"pair": "Nb–Sr", "per_nm2": 25.4, "shortest_and_mean_A": [3.53, 3.53]}, {"pair": "K–Sr", "per_nm2": 6.3, "shortest_and_mean_A": [4.14, 4.14]}], "Bader_charge_of_the_electrode's_nearer_half_e_per_nm2": 0.16, "outermost_non-metals'_mean_Bader_charges_e": {"O": -1.29}, "search": "Of 2 structures relaxed on PET-MAD, no other was distinct and low enough to try in DFT."}, "top": {"outermost_cations_to_the_electrode's_first_plane_A": 2.04, "that_plane's_buckling_A": 0.24, "outermost_non-metals'_heights_beyond_those_cations_A": {"O": [0.01, 0.01]}, "contacts_from_the_film_to_the_electrode": [{"pair": "Nb–O", "per_nm2": 6.3, "shortest_and_mean_A": [1.92, 1.92]}, {"pair": "O–Sr", "per_nm2": 25.4, "shortest_and_mean_A": [2.92, 2.92]}, {"pair": "Nb–Sr", "per_nm2": 25.4, "shortest_and_mean_A": [3.54, 3.54]}, {"pair": "K–Sr", "per_nm2": 6.3, "shortest_and_mean_A": [4.18, 4.18]}], "Bader_charge_of_the_electrode's_nearer_half_e_per_nm2": -0.2, "outermost_non-metals'_mean_Bader_charges_e": {"O": -1.28}, "search": "Of 2 structures relaxed on PET-MAD, no other was distinct and low enough to try in DFT."}}, "r²SCAN+rVV10_structure": {"formula": "Nb9O36K8Sr4Ru3", "cell_A": [[3.97, 0.0, 0.0], [0.0, 3.97, 0.0], [0.0, 0.0, 47.863]], "atoms_x_y_z_A": "Sr 0.00 0.00 -5.96; O 1.98 1.98 -5.95; Ru 1.98 1.98 -3.99; O 0.00 1.98 -3.95; O 1.98 0.00 -3.95; Sr 0.00 0.00 -2.15; O 1.98 1.98 -2.00; O 1.98 0.00 -0.12; O 0.00 1.98 -0.12; Nb 1.98 1.98 0.00; O 1.98 1.98 1.91; K 0.00 0.00 2.00; O 1.98 0.00 3.93; O 0.00 1.98 3.93; Nb 1.98 1.98 4.04; O 1.98 1.98 5.93; K 0.00 0.00 6.00; O 1.98 0.00 7.95; O 0.00 1.98 7.95; Nb 1.98 1.98 8.06; O 1.98 1.98 9.96; K 0.00 0.00 10.02; O 1.98 0.00 11.97; O 0.00 1.98 11.97; Nb 1.98 1.98 12.09; O 1.98 1.98 13.98; K 0.00 0.00 14.05; O 1.98 0.00 16.00; O 0.00 1.98 16.00; Nb 1.98 1.98 16.11; O 1.98 1.98 18.01; K 0.00 0.00 18.07; O 1.98 0.00 20.03; O 0.00 1.98 20.03; Nb 1.98 1.98 20.14; O 1.98 1.98 22.04; K 0.00 0.00 22.10; O 1.98 0.00 24.06; O 0.00 1.98 24.06; Nb 1.98 1.98 24.15; O 1.98 1.98 26.07; K 0.00 0.00 26.11; O 1.98 0.00 28.08; O 0.00 1.98 28.08; Nb 1.98 1.98 28.15; O 1.98 1.98 30.09; K 0.00 0.00 30.11; Nb 1.98 1.98 32.14; O 1.98 0.00 32.15; O 0.00 1.98 32.15; O 1.98 1.98 34.06; Sr 0.00 0.00 34.29; O 0.00 1.98 35.99; O 1.98 0.00 35.99; Ru 1.98 1.98 36.08; O 1.98 1.98 38.02; Sr 0.00 0.00 38.08; Ru 1.98 1.98 39.97; O 0.00 1.98 39.97; O 1.98 0.00 39.97"}}, "notes_on_the_results": {"doubts": ["In this stack, in r²SCAN+rVV10 a band edge at a face is past the Fermi level, so carriers have spilled into the film and fill its middle. "]}, "run_times": ["r²SCAN+rVV10 relaxation of the film's bulk crystal in VASP (5 atoms): 540 s on 32 vCPUs (AMD EPYC).", "r²SCAN+rVV10, PBEsol, LDA, RPBE, TASK band edges of the film's bulk crystal in VASP (5 atoms): 44 s on 32 vCPUs (AMD EPYC).", "HSE06 band edges of the film's bulk crystal in VASP (5 atoms): 736 s on 32 vCPUs (AMD EPYC).", "r²SCAN+rVV10 Berry phases and PBEsol optical permittivity of the film's bulk crystal in VASP (5 atoms): 486 s on 32 vCPUs (AMD EPYC).", "r²SCAN+rVV10 relaxation of an electrode's bulk crystal in VASP (5 atoms): 482 s on 16 vCPUs (AMD EPYC).", "search for an interface's structure with the learned potential PET-MAD, 2 runs (35 atoms): 31 s each on 8 vCPUs (AMD EPYC, Intel Xeon).", "first relaxation of a capacitor with the learned potential PET-MAD (60 atoms): 26 s on 8 vCPUs (Intel Xeon).", "r²SCAN+rVV10 relaxation of a capacitor in VASP, with steps from PET-MAD, 2 runs (60 atoms): 968 to 1,586 s each on 32 vCPUs (AMD EPYC, Intel Xeon).", "r²SCAN+rVV10 single point of a capacitor in VASP, with Bader charges by critic2, 2 runs (60 atoms): 439 to 665 s each on 32 vCPUs (AMD EPYC).", "PBEsol, LDA, RPBE single points of a capacitor in VASP (60 atoms): 469 s on 32 vCPUs (AMD EPYC).", "PBEsol single point of a capacitor in VASP (60 atoms): 450 s on 32 vCPUs (Intel Xeon).", "r²SCAN+rVV10 single point of a capacitor with spin in VASP (60 atoms): 827 s on 32 vCPUs (AMD EPYC).", "TASK single point of a capacitor in VASP (60 atoms): 414 s on 32 vCPUs (Intel Xeon).", "r²SCAN+rVV10 band edges and Berry phase of a crystal that repeats the film's middle in VASP (5 atoms): 602 s on 32 vCPUs (AMD EPYC)."]}